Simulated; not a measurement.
{"formula": "Ga3V8Mo4S24", "space_group": "P1", "property": "orbital make-up of the electronic states", "method": {"name": "r²SCAN, with Löwdin's projections of the states", "program": "our DFT code", "known_error": "In our tests on 61 crystals, our DFT code and VASP agreed within 0.05 eV on a centre and 1 point on a share nine times in ten, but another choice of orbitals often changes a share by 10 to 60% of itself, and typically moves a centre by 0.1 eV, or by 0.3 for an early metal's d and 0.7 for a metal's p."}, "notes": ["Our DFT code projects the states on free atoms' orbitals, made orthogonal by Löwdin's method, and our own script averages over energy, so counts and shares are approximate.", "A shell's centre is the mean energy of the middle 80% of its filled states, over all its element's atoms, and its marks are the means around their 10% and 90% points. Its count includes its share of the bonds, so a formally empty shell has one too.", "Energies are from the valence-band top, and states are counted down to −17 eV. A shell may have gaps between its marks, so its centre is a mean and needn't be a level. Weight in a distant band can pull a mark far out, and the centre too.", "The shares of the highest filled and the lowest empty state are means over any states that are degenerate with them. Those within 0.3 eV can differ, since a flatter band nearby can outweigh that state.", "The rest of the states lies in shells that aren't named, such as most elements' outer s, or in no orbital, as between the atoms. Most metals' empty p shells aren't projected on, so their neighbours' counts and shares take in part of that weight.", "The remaining notes are on the crystal's structure and ground state.", "r²SCAN can choose the wrong magnetic order, or give one to a crystal that really has none."], "caution": "The crystal's structure or ground state is in some doubt; see the notes after the results.", "values": {"filled_shells": {"Ga 4s": {"electrons_per_atom": 1.0, "centre_eV": -8.38, "lower_mark_eV": -14.1, "upper_mark_eV": -4.0}, "Ga 4p": {"electrons_per_atom": 1.7, "centre_eV": null, "lower_mark_eV": null, "upper_mark_eV": -2.1}, "V 3d": {"electrons_per_atom": 3.8, "centre_eV": -2.21, "lower_mark_eV": -6.0, "upper_mark_eV": -0.3}, "Mo 4d": {"electrons_per_atom": 5.1, "centre_eV": -2.84, "lower_mark_eV": null, "upper_mark_eV": -0.3}, "S 3p": {"electrons_per_atom": 4.5, "centre_eV": -3.47, "lower_mark_eV": -5.6, "upper_mark_eV": -1.6}}, "shares_within_0.3_eV_of_the_valence_band_top_percent": {"V 3d": 49, "Mo 4d": 30, "S 3p": 17, "the rest": 3}, "shares_within_0.3_eV_of_the_conduction_band_bottom_percent": {"V 3d": 57, "Mo 4d": 26, "S 3p": 11, "Ga 4p": 1, "the rest": 4}, "shares_of_the_highest_filled_state_percent": {"V 3d": 54, "Mo 4d": 28, "S 3p": 14, "Ga 4p": 1, "the rest": 4}, "shares_of_the_lowest_empty_state_percent": {"V 3d": 68, "Mo 4d": 18, "S 3p": 8, "Ga 4p": 2, "the rest": 4}, "other_spins_edge_below_the_valence_band_top_eV": 0.04, "other_spins_edge_above_the_conduction_band_bottom_eV": 0.15, "top_and_bottom_have_opposite_spins": false}, "structure": {"cell": {"a": 6.846, "b": 9.728, "c": 11.918, "alpha": 113.5, "beta": 106.23, "gamma": 91.01}, "sites": [["Ga", "1a", 0, 0, 0], ["Ga", "1a", 0.3337, 0.33, 0.6655], ["Ga", "1a", 0.6653, 0.6653, 0.3324], ["V", "1a", 0.0733, 0.4641, 0.1417], ["V", "1a", 0.1182, 0.9339, 0.6667], ["V", "1a", 0.2525, 0.6462, 0.5206], ["V", "1a", 0.4534, 0.2721, 0.3315], ["V", "1a", 0.5974, 0.9874, 0.1895], ["V", "1a", 0.7406, 0.129, 0.4748], ["V", "1a", 0.7872, 0.6066, 0.9986], ["V", "1a", 0.932, 0.3221, 0.8559], ["Mo", "1a", 0.1897, 0.5943, 0.9984], ["Mo", "1a", 0.3968, 0.7967, 0.8008], ["Mo", "1a", 0.5328, 0.93, 0.6686], ["Mo", "1a", 0.8559, 0.2586, 0.3312], ["S", "1a", 0.0596, 0.1932, 0.6654], ["S", "1a", 0.0623, 0.6985, 0.6624], ["S", "1a", 0.0704, 0.7108, 0.1753], ["S", "1a", 0.0826, 0.2217, 0.1807], ["S", "1a", 0.234, 0.3697, 0.4829], ["S", "1a", 0.2378, 0.8696, 0.4934], ["S", "1a", 0.2486, 0.3588, 0.9993], ["S", "1a", 0.264, 0.8597, 0.999], ["S", "1a", 0.3909, 0.527, 0.3316], ["S", "1a", 0.4089, 0.0511, 0.8401], ["S", "1a", 0.4132, 0.037, 0.3321], ["S", "1a", 0.4162, 0.5541, 0.8459], ["S", "1a", 0.5602, 0.2, 0.1545], ["S", "1a", 0.5671, 0.7066, 0.1501], ["S", "1a", 0.5849, 0.692, 0.6606], ["S", "1a", 0.6013, 0.1927, 0.666], ["S", "1a", 0.7245, 0.8616, 0.998], ["S", "1a", 0.7366, 0.3752, 0.5079], ["S", "1a", 0.7469, 0.3717, 0.9985], ["S", "1a", 0.7526, 0.8881, 0.5138], ["S", "1a", 0.8934, 0.5349, 0.8216], ["S", "1a", 0.9052, 0.0422, 0.8186], ["S", "1a", 0.9148, 0.0226, 0.3318], ["S", "1a", 0.9282, 0.5235, 0.3305]], "relaxed_in": "r²SCAN", "starting_structure": "a calculated one from the Materials Project"}, "ground_state": {"method": "r²SCAN", "program": "our DFT code", "energy_above_hull_meV_per_atom": 25, "magnetic_order": "ferrimagnetic", "kind_of_order_is_decided_in_this_method": false}, "notes_on_the_results": {"notes": ["Part of Ga 4p lies far down, among the s bands, which pull its lower mark down to −13.6 eV, and can pull its centre too, which comes out at −7.18 eV, so neither is given as a value.", "Part of Mo 4d lies far down, among the s bands, which pull its lower mark down to −7.7 eV, so that isn't given as a value.", "The remaining notes are on the crystal's structure and ground state.", "The magnetic order is undecided, since the lowest states are too close to rank with confidence.", "Without a U, the gap in r²SCAN of a compound with moments on an open d shell can be several times too narrow."]}, "run_times": {"this_property": ["Our DFT code, r²SCAN single point with density of states (39 atoms, 60 k-points, 378-point k-mesh for the density of states, spin-polarised): 23 min on 16 vCPUs (AMD EPYC)."]}}